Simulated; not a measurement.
{"formula": "PrPt2", "space_group": "Fd-3m", "property": "relaxed structure and ground state", "method": {"name": "B3LYP", "program": "our DFT code", "in_general": "The crystal is relaxed with density functional theory in our DFT code, a plane-wave PAW code, using B3LYP, a hybrid functional that was fitted to molecules, with a fifth of exact exchange, with spin. DFT starts from a learned potential's guess (PET-MAD or PET-OMat) where that lies near the starting structure, and from the starting structure too where the guess goes far. A few collinear magnetic orders are tried wherever a moment survives, and the relaxation keeps the starting symmetry unless such an order lowers it. All this is at 0 K, for perfectly ordered crystals, without zero-point energy, spin–orbit coupling, a Hubbard U or long-range dispersion forces. Here r²SCAN relaxes each crystal first and searches its magnetic orders. B3LYP then relaxes it again on a coarser k-mesh, and its energy is corrected to the usual mesh by the change that r²SCAN shows between the two. In HSE06, where we tested it, that leaves an error of about 2 meV per atom in an insulator, and up to 20 in a metal. Where both functionals give a crystal no moments and a gap of over 0.15 eV, and r²SCAN shows that the coarser mesh displaces its structure, that is corrected in the same way.", "caveats": ["Holding 4f in the core can leave false steps in formation energy against La and Lu, which keep it in the valence. We haven't measured them in B3LYP. A frozen 4f shell overstates the lanthanides' contraction. In our r²SCAN tests against measured cells, insulators' volumes were typically 2% too large with Pr or Nd and 1 to 2% too small with Dy to Tm, against 0.5% too large with Y, La or Lu.", "Our PAW files hold the 4f electrons of Pr in the core, as those of a trivalent ion, so its 4f moments and levels are left out unless a method treats that shell by name."]}, "notes": ["Pr is calculated as trivalent, with its 4f electrons held in the core, so their moment and levels are left out. Its PAW file is pslibrary's, regenerated by Quantum ESPRESSO 7.5's atomic code with an added f projector that was set by agreement with VASP.", "Holding 4f in the core can leave false steps in formation energy against La and Lu, which keep it in the valence. We haven't measured them in B3LYP. A frozen 4f shell overstates the lanthanides' contraction. In our r²SCAN tests against measured cells, insulators' volumes were typically 2% too large with Pr or Nd and 1 to 2% too small with Dy to Tm, against 0.5% too large with Y, La or Lu.", "B3LYP began from r²SCAN's result, and ran on a coarser k-mesh. Its energy is corrected to the usual mesh by the change that r²SCAN shows between the two, which in a metal leaves it uncertain by 5 to 20 meV per atom."], "structure": {"origin_choice": 2, "cell": {"a": 7.907}, "sites": [["Pr", "8a", 0.125, 0.125, 0.125], ["Pt", "16d", 0.5, 0.5, 0.5]], "relaxed_in": "B3LYP", "starting_structure": "a measured one from the Crystallography Open Database", "before_relaxation": {"space_group": "Fd-3m", "origin_choice": 2, "cell": {"a": 7.709}, "sites": [["Pr", "8a", 0.125, 0.125, 0.125], ["Pt", "16d", 0.5, 0.5, 0.5]]}}, "values": {"volume_Å3_per_atom": 20.6, "density_g_per_cm3": 14.27, "formation_energy_eV_per_atom": -1.196, "band_gap_eV": 0.0, "magnetic_order_without_4f_moments": "none"}, "measured": ["Measured at an unlisted temperature: a = 7.709 Å (Cryst. Electr. Field Eff. f-Electron Magn., Proc. 4th Int. Conf. 1981, 13, 1982; COD 1538203). The relaxed volume is 7.9% larger."], "notes_on_the_results": {"notes": ["Relaxed PrPt₂: space group Fd-3m, 6 atoms in the primitive cell, 20.60 Å³ per atom, 14.27 g/cm³", "Neighbours: Pr has 12 Pt at 3.28 Å and 4 Pr at 3.42 Å. Pt has 6 Pt at 2.80 Å and 6 Pr at 3.28 Å [icosahedron].", "Formation energy: −1.196 eV per atom, from double hcp Pr (space group P6_3/mmc) and fcc Pt (space group Fm-3m, ferromagnetic in the lowest state that our search found in B3LYP, unlike the real metal).", "Magnetism: no moments. Pr's 4f moment is left out, since its 4f electrons are held in the core. No lower state with moments came from a search in r²SCAN, or from a start with high spins in B3LYP.", "r²SCAN had relaxed the crystal to 19.69 Å³ per atom.", "Band gap (B3LYP): none, so it is a metal."]}, "run_times": {"this_calculation": ["The learned potential PET-OMat, first guess at the structure, which DFT may not use (6 atoms): 7 s on 4 vCPUs (Intel Xeon).", "Our DFT code, r²SCAN single point, 7 runs (6 atoms): from 3 s (7×7×7 k-mesh, light settings) to 5 s (7×7×7 k-mesh, spin-polarised, light settings) on 4 vCPUs (AMD EPYC), summing to 28 s.", "Our DFT code, r²SCAN relaxation (6 atoms, 7×7×7 k-mesh, 3 steps): 6 s on 4 vCPUs (AMD EPYC).", "Our DFT code, B3LYP single point, 3 runs (6 atoms, 5×5×5 k-mesh): from 36 s to 64 s (spin-polarised) on 16 vCPUs, summing to 2.3 min.", "Our DFT code, B3LYP relaxation (6 atoms, 5×5×5 k-mesh, 5 steps): 67 s on 16 vCPUs (AMD EPYC).", "Together these used 58 vCPU-minutes."]}}